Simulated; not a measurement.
{"formula": "IrGaAl", "space_group": "Pnma", "property": "optical response and colour of a metal", "method": {"name": "r²SCAN", "program": "dft", "known_error": "In our tests on 21 metals, its reflectance near 633 nm missed the measured one by 4 percentage points in the median, but by 19 to 28 in copper, TiN and AuAl₂, and in an earlier test by 38 in VN."}, "notes": ["The spectrum is that of independent particles, without local fields or spin–orbit coupling. The free electrons' damping isn't calculated, but taken as 0.1 eV. The transitions between bands are smeared by 0.1 eV, and their lifetimes, which would smooth peaks and dips, are left out.", "A reflectance is a flat surface's at normal incidence, and the colour is that of its mirror reflection in daylight. They and ε are means over polarisations. The film is free-standing and has that mean ε, and the sunlight is AM1.5G. The sphere is far smaller than the wavelength, and a value for a range is a mean over photon energy.", "The lowest plasmon is taken as the first energy at which ε₁ rises through zero with an ε₂ under 2, or under 5 if that zero is sharp. The strongest peak of energy loss can lie far higher. Over 8 eV ε₁ often grazes zero, so the plasmon can be many eV wide, and another zero could have counted. Its energy hasn't been tested against measurement."], "structure": {"cell": {"a": 5.679, "b": 3.805, "c": 8.229}, "sites": [["Ir", "4c", 0.2469, 0.25, 0.1702], ["Ga", "4c", 0.3486, 0.25, 0.4683], ["Al", "4c", 0.4439, 0.25, 0.8552]], "relaxed_in": "r²SCAN", "starting_structure": "a calculated one from the Alexandria database"}, "values": {"unscreened_plasma_energy_of_free_electrons_eV": 4.64, "least_unscreened_plasma_energy_over_polarisations_eV": 2.83, "polarisation_of_plasmon_and_onset": "along b", "lowest_plasmon_eV": 19.86, "interband_onset_eV": null, "reflectance_percent": {"450 nm": 42, "550 nm": 44, "633 nm": 42, "650 nm": 41}, "permittivity_at_633_nm": {"ε1": 12, "ε2": 11}, "interband_ε2": {"0.5 eV": 5.2, "0.75 eV": 5.4, "1 eV": 7.3, "1.25 eV": 7.8, "1.5 eV": 8.4, "2 eV": 11, "3 eV": 14, "5 eV": 14}, "colour_CIELAB": {"L*": 71, "a*": -1, "b*": 1, "C*": 2}, "sunlight_absorbed_by_an_opaque_piece_percent": 54, "daylight_through_a_10_nm_film_percent": 31, "width_of_hyperbolic_range_eV": 0.55, "absorption_of_a_small_sphere_in_water_um2_per_um3": {"400 to 700 nm": 11, "700 to 1350 nm": 5.7}, "mean_interband_ε2_from_800_to_2500_nm": 6.8}, "ground_state": {"method": "r²SCAN", "program": "dft", "energy_above_hull_meV_per_atom": 38, "magnetic_order": "none"}, "notes_on_the_results": {"notes": ["The free electrons' plasma energy is 4.64 eV (2.8 along a, 6.7 along b and 3.3 along c). The plasmon is given for light polarised along b, where the crystal conducts best. That polarisation's ε₁ first rises through zero at 1.84 eV, but with an ε₂ of 10 that is too damped to count as a plasmon. The lowest zero that is sharp, or has little loss, is the plasmon at 19.86 eV.", "Up to 8 eV, the mean ε₂ of the transitions between bands has a local peak of 17 at 4.6 eV. For light polarised along b, the ε₂ of the transitions between bands is already over 1 at 0.3 eV, the lowest energy that is looked at, so no onset is given. A clear window, in which it stays under 1 just above the plasmon, is looked for only where the plasmon lies under 5 eV.", "At 633 nm, depending on the polarisation, it reflects 47% along a, 41% along b and 37% along c, a contrast of 10 points.", "The absorption of a small sphere of it in water has no strong, clear peak between 0.5 and 5 eV, but rises to 35 μm² per μm³ by 5 eV. The sphere's plasmon needs ε₁ near −3.5 and a small ε₂.", "From 0.72 eV to 1.27 eV the crystal is hyperbolic: ε₁ is negative for one polarisation and positive for another, and in both larger in size than ε₂. The loss matters least at 1.00 eV, where ε is 15 + 6.9i along a, −28 + 11i along b and 5.1 + 9.8i along c. Its lower end is set by the positive ε₁, and just beyond it ε is 7.4 + 7.5i along a. Its upper end is set by the negative ε₁, and just beyond it ε is −11 + 11i along b."]}, "run_times": {"this_property": ["r²SCAN single point with independent-particle optics (12 atoms, 324 k-points, 162-point k-mesh for the optics, 143 bands, k·p interpolation between the k-points): 1.8 min on 4 vCPUs (AMD EPYC)."]}}